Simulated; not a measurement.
{"formula": "BaSrLa2Ir", "space_group": "P4/mmm", "property": "Mössbauer parameters", "of": {"nucleus": "193Ir"}, "method": {"name": "r²SCAN", "program": "dft", "known_error": "These runs use's own PAW data, which differ from the ground state's."}, "notes": ["Spin–orbit coupling is left out, which can move the gradients at and beside Ir. In our tests it moved some heavy elements' by next to nothing, and Bi's in Bi₂Se₃ by over half."], "structure": {"cell": {"a": 5.683, "c": 6.32}, "sites": [["Ba", "1a", 0, 0, 0], ["Sr", "1c", 0.5, 0.5, 0], ["La", "2e", 0, 0.5, 0.5], ["Ir", "1d", 0.5, 0.5, 0.5]], "relaxed_in": "r²SCAN", "starting_structure": "a calculated one from the Alexandria database"}, "values": {"sites": {"Ir": {"isomer_shift_mm_per_s": 3.51, "quadrupole_splitting_mm_per_s": -5.32, "Vzz_1e21_V_per_m2": -34.5, "asymmetry": 0, "Vzz_axis": "along c (towards a neighbouring Sr)"}}}, "ground_state": {"method": "r²SCAN", "program": "dft", "energy_above_hull_meV_per_atom": null, "magnetic_order": null}, "notes_on_the_results": {"notes": ["The parameters are for atoms at rest. Velocities are for the γ ray of 73 keV. The splitting has the sign of eQVzz, for the ground level's tabulated quadrupole moment Q of +751 mb (Stone, IAEA, INDC(NDS)-0833, 2021).", "By Löwdin's projections in the DFT code, Ir's d orbitals hold 8.10 electrons, and dxy + dx²−y² − (dxz + dyz)/2 − dz² is −0.13, with z along the axis of Vzz. These counts move charge from anions to cations, so they compare only between sites with like neighbours, and to about 0.03 electron. A positive imbalance makes Vzz more positive, but uneven p orbitals, which aren't counted, often outweigh it.", "The isomer shift is against Ir metal, from the density at the nucleus by a straight line that is fitted to the measured shifts of 7 sites. So few sites make the known error itself unsure, and five of them are complex ions, which we calculated in salts of our own choice.", "The remaining notes are on the crystal's structure and ground state.", "We don't give the energy above the hull, which is in doubt."]}, "run_times": {"this_property": ["r²SCAN single point with electric field gradients (5 atoms, 1,800 k-points): 65 s on 4 vCPUs (Intel Xeon).", "r²SCAN single point with electric field gradients on a coarser k-mesh as a check (5 atoms, 896 k-points): 21 s on 4 vCPUs (Intel Xeon).", "r²SCAN single point (5 atoms, 432 k-points): 12 s on 4 vCPUs (AMD EPYC).", "Together these used 6.5 vCPU-minutes."]}}